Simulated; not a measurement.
{"formula": "CsTl3(SeO3)2", "space_group": "P-3", "property": "band gap", "method": {"name": "HSE06, without phonons or spin–orbit coupling, but for the values that name the coupling", "program": "dft", "known_error": "In our tests on 56 compounds of Tl, Pb or Bi, HSE06 without spin–orbit coupling missed the measured gap by 0.5 eV on average, and was usually too wide."}, "notes": ["HSE06's band edges were sought on its k-mesh, at points where the ground state's bands lie at or near their edges, and where its own levels pointed to a narrower gap. So a place that symmetry doesn't fix is usually taken from those bands, and is only rough.", "The change that spin–orbit coupling makes to the gap is from HSE06 made self-consistent with it.", "In our tests on 16 gaps under 4 eV, HSE06 with the coupling was 0.2 eV narrower than measured on average, and it can be 1 eV narrower in an ionic crystal.", "Coordinates of k are in the reciprocal axes of the conventional cell."], "values": {"band_gap_eV": 3.85, "gap_type": "indirect", "valence_top_at": "Γ", "conduction_bottom_at": "near k = (0, 0.34, 0.14)", "least_direct_gap_eV": 4.11, "least_direct_gap_at": "near k = (0.14, 0, 0)", "band_gap_with_spin_orbit_eV": 3.55, "least_direct_gap_with_spin_orbit_eV": 3.74}, "structure": {"cell": {"a": 6.299, "c": 7.525}, "sites": [["Cs", "1a", 0, 0, 0], ["Tl", "1b", 0, 0, 0.5], ["Tl", "2d", "1/3", "2/3", 0.1588], ["Se", "2d", "1/3", "2/3", 0.6442], ["O", "6g", 0.1107, 0.4048, 0.7404]], "relaxed_in": "r²SCAN", "starting_structure": "a calculated one, made by putting other elements into a structure from the Materials Project or the Crystallography Open Database and relaxing it with the learned potential PET-OMat"}, "ground_state": {"method": "r²SCAN", "program": "dft", "energy_above_hull_meV_per_atom": 40, "band_gap_eV": 3.21, "band_gap_with_spin_orbit_eV": 2.86, "magnetic_order": "none"}, "run_times": {"this_property": ["HSE06 single point with band energies, 2 runs (12 atoms, 18 k-points): 17 s (bands at 2 k-points) and 19 s (bands at 4 k-points) on 16 vCPUs (Intel Xeon).", "HSE06+SOC single point with band energies (12 atoms, 18 k-points, bands at 2 k-points): 2.0 min on 16 vCPUs (Intel Xeon).", "Together these used 42 vCPU-minutes."]}}